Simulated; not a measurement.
{"formula": "C", "space_group": "P6_3/mmc", "property": "orbital make-up of the electronic states", "method": {"name": "r²SCAN+rVV10, with Löwdin's projections of the states", "program": "our DFT code", "known_error": "In our tests on 61 crystals, our DFT code and VASP agreed within 0.05 eV on a centre and 1 point on a share nine times in ten, but another choice of orbitals often changes a share by 10 to 60% of itself, and typically moves a centre by 0.1 eV, or by 0.3 for an early metal's d and 0.7 for a metal's p."}, "notes": ["Our DFT code projects the states on free atoms' orbitals, made orthogonal by Löwdin's method, and our own script averages over energy, so counts and shares are approximate.", "A shell's centre is the mean energy of the middle 80% of its filled states, over all its element's atoms, and its marks are the means around their 10% and 90% points. Its count includes its share of the bonds, so a formally empty shell has one too.", "Energies are from the Fermi level, and states are counted down to −17 eV. A shell may have gaps between its marks, so its centre is a mean and needn't be a level. Weight in a distant band can pull a mark far out, and the centre too.", "Densities of states are of both spins, and are converged to about 5%, except beside narrow peaks and in dips. Those at the Fermi level are averaged over about 0.1 eV, so beside a steep edge they take in its tail.", "The rest of the states lies in shells that aren't named, such as most elements' outer s, or in no orbital, as between the atoms.", "The remaining notes are on the crystal's structure and ground state.", "A crystal with this formula and space group has been made, but this one began from another, predicted structure, and needn't have the same arrangement of atoms."], "caution": "The crystal's structure or ground state is in some doubt; see the notes after the results.", "structure": {"cell": {"a": 2.455, "c": 20.453}, "sites": [["C", "2b", 0, 0, 0.25], ["C", "2c", "1/3", "2/3", 0.25], ["C", "4f", "1/3", "2/3", 0.0867], ["C", "4f", "1/3", "2/3", 0.5867]], "relaxed_in": "r²SCAN+rVV10", "starting_structure": "a calculated one from the Alexandria database"}, "values": {"filled_shells": {"C 2p": {"electrons_per_atom": 2.9, "centre_eV": -7.13, "lower_mark_eV": -13.3, "upper_mark_eV": -2.9}}, "states_at_the_fermi_level_per_eV_per_atom": 0.013, "mean_states_per_eV_per_atom_in_ranges_from_the_fermi_level": {"−1.5 to 0 eV": 0.04, "−0.3 to 0 eV": 0.011, "0 to 0.3 eV": 0.01, "0 to 1.5 eV": 0.058}, "shares_at_the_fermi_level_percent": {"C 2p": 99, "the rest": 1}, "states_at_the_fermi_level_per_eV_per_atom_of_its_element": {"C 2p": 0.012}}, "ground_state": {"method": "r²SCAN+rVV10", "program": "our DFT code", "energy_above_hull_meV_per_atom": 4, "magnetic_order": "none"}, "notes_on_the_results": {"notes": ["Within 1.5 eV of the Fermi level the density of states, per eV and atom and averaged over about 0.1 eV, is highest (0.18) at +1.45 eV. Within 1.5 eV of the Fermi level it is lowest (0.009) at +0.05 eV.", "The remaining notes are on the crystal's structure and ground state.", "The crystal's relaxation moved far from the starting structure.", "The ground state's bands, in r²SCAN+rVV10, touch or overlap only slightly, and that functional can close a real gap.", "r²SCAN+rVV10 puts another form of this element lower, and its energy above the hull is measured from that."]}, "run_times": {"this_property": ["Our DFT code, r²SCAN+rVV10 single point with density of states (12 atoms, 588 k-points, 3,844-point k-mesh for the density of states): 8 s on 16 vCPUs (AMD EPYC)."]}}